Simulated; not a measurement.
{"series": "CCHCHCHCO* → CCHCHCHC* + O* on Rh(111)", "what_changes": "the layer that covers the face", "about": "These values are gathered from the members' own records, and the series may have further members that aren't given here. A pair of members is compared in the methods that have both. The methods disagree on it if two put it in opposite orders, each by more than any stated margin, and it's otherwise too close to tell if one is within that margin. Signs are counted likewise. A percentage is null where the mean size is within the margin. Agreement between methods doesn't show that they're right.", "quantities": [{"quantity": "the top above the reactants, in eV", "methods_and_checks": ["Plane-wave PAW DFT. rev-vdW-DF2 made the structures and vibrations, from starts that learned potentials proposed, and r²SCAN+rVV10, optB88-vdW and RPBE are single points on those structures. optB88-vdW is close kin to rev-vdW-DF2, so their agreement shows little. RPBE has no dispersion, so it binds large fragments too weakly, to the slab and to each other. A star marks what is adsorbed. Energies are electronic, with no zero-point energy unless they say so. PET-MAD ran with D3 dispersion. A covered cell keeps its whole layer, and no barrier to getting through that is counted. Against 15 barriers of small molecules on Ru, Rh, Ir and NiAl, derived from measurements (three are those of functionals that match molecular beams, one of them RPBE), the mean absolute error was 0.41 eV (46% of the mean size) in rev-vdW-DF2, 0.50 (55%) in r²SCAN+rVV10, 0.35 (39%) in optB88-vdW and 0.16 (18%) in RPBE. On average rev-vdW-DF2 put the 7 from the gas 0.56 eV (77%) too low, the 5 splittings on the surface 0.29 eV (31%) too low and the 3 recombinations 0.28 eV (22%) too high. In rev-vdW-DF2, 29 differences between them of over 0.2 eV (0.87 on average) were 58% off, and 86% had the right sign. So rev-vdW-DF2 missed our pass mark (0.2 eV and 25%, with differences under 50% off and 85% right in sign). RPBE met it. Trends between faces are barely tested. No measured case had a halogen, a precursor or a large ligand, or was on Mo or a silicide. That check is of clean faces. Among spectators only two values were checked, water's binding among O on Ru and CO's barrier to burning among O on Rh (with 0.44 of a layer, against the measured 0.5), and the mean absolute error was 0.18 eV (20% of the mean size) in rev-vdW-DF2, 0.33 (37%) in r²SCAN+rVV10, 0.18 (21%) in optB88-vdW and 0.27 (30%) in RPBE. These are too few for a pass."], "members": [{"member": "none", "rev-vdW-DF2": 1.38, "r²SCAN+rVV10": 1.49, "optB88-vdW": 1.37, "RPBE": 1.41}, {"member": "O*, 8 in the cell, or 7.9 a nm²", "note": "Its own record lists doubts. ", "rev-vdW-DF2": 2.04, "r²SCAN+rVV10": 2.2, "optB88-vdW": 1.98, "RPBE": 1.9}], "agreement": {"margin": 0.05, "all methods but RPBE": {"on_each_member's_sign": {"agree": 2, "disagree": 0}, "on_each_pair's_order": {"agree": 1, "disagree": 0}}, "all methods": {"on_each_member's_sign": {"agree": 2, "disagree": 0}, "on_each_pair's_order": {"agree": 1, "disagree": 0}}, "r²SCAN+rVV10 against rev-vdW-DF2": {"on_each_member's_sign": {"agree": 2, "disagree": 0}, "on_each_pair's_order": {"agree": 1, "disagree": 0}, "mean_difference": 0.135, "mean_absolute_difference_as_percent_of_the_mean_size": 7.9, "mean_absolute_difference_in_changes_between_members_as_percent_of_their_mean_size": 7.6}, "optB88-vdW against rev-vdW-DF2": {"on_each_member's_sign": {"agree": 2, "disagree": 0}, "on_each_pair's_order": {"agree": 1, "disagree": 0}, "mean_difference": -0.035, "mean_absolute_difference_as_percent_of_the_mean_size": 2.0, "mean_absolute_difference_in_changes_between_members_as_percent_of_their_mean_size": 7.6}, "RPBE against rev-vdW-DF2": {"on_each_member's_sign": {"agree": 2, "disagree": 0}, "on_each_pair's_order": {"agree": 1, "disagree": 0}, "mean_difference": -0.055, "mean_absolute_difference_as_percent_of_the_mean_size": 5.0, "mean_absolute_difference_in_changes_between_members_as_percent_of_their_mean_size": 25.8}}}]}